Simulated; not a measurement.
{"material": "amorphous Ga₀.₇Al₀.₃O₀.₉₁N₀.₃₉ on InAlAs₂", "family": "amorphous insulators on silicon, germanium and other cubic channels", "design": {"channel": "InAlAs2", "host": "Ga", "guest": "Al", "share": 0.3, "nitrogen": 0.3}, "what": "band alignment of amorphous Ga₀.₇Al₀.₃O₀.₉₁N₀.₃₉ and InAlAs₂(001), as the mean of 10 stacks", "method": "A stack is periodic, with two abrupt interfaces on InAlAs₂(001), and has no native oxide, interlayer, hydrogen or fixed charge. Both of the channel's faces end in Al and In. The insulator has just enough extra anions to take the electrons of the faces' cut bonds. The channel is an unstrained, ordered cell of eight atoms, and not a random alloy. The insulator was melted and quenched between the faces by the learned potential PET-MAD, with every mass set to 25 u, under restraints that keep the channel whole, its back bonds free of anions, the anions apart and the film unpolarised. Then r²SCAN relaxed it for up to about eight steps at one k-point, with the channel's inner planes held, and lined up the two sides by the potentials at their atoms. The insulator's edges are medians over 6 cells of the glass alone, which PET-MAD quenched and r²SCAN relaxed. They are from PBE0 with 1/ε∞ of exact exchange, in one snapshot of PET-MAD's zero-point and 300 K vibrations. The channel's edges are HSE06's at r²SCAN's lattice, with the valence edge raised as spin–orbit coupling raises r²SCAN's. The code is our DFT code, but for the channel's lattice and spin–orbit shift and the glass's ε∞, which are VASP's. The optical permittivity is from r²SCAN in VASP.", "check_against_measurements": {"summary": "This method failed its check, against internal photoemission from one group on 12 channels and photoemission from seven groups on silicon. Between channels, a change in the insulator's conduction edge over the channel's valence edge was 0.68 eV off (root mean square), where 0.5 was allowed and predicting no change gives 0.70. A change of insulator was 0.69 eV off for electrons, against 0.64, and 0.87 for holes, against 0.92. Without silica, both were about twice as far off as predicting no change. Against internal photoemission, the conduction edges of insulators other than silica lay 0.5 eV too low on silicon, on average, and 0.5 eV too high on germanium. Barriers for holes were 0.7 eV too high on average, and Al₂O₃'s and HfO₂'s on silicon 0.9 to 2.3 eV too high. Nine of the alloy channels weren't compared, SiGe among them. The channel's gap, which the barrier for electrons subtracts, is unchecked, as are the density, the permittivity and the bonds.", "properties": {}}, "caveats": ["The potential feels no long-range field, and it sets where the ions near the interface end up, and so the interface's dipole. Melting eight pairs again in r²SCAN moved their mean barriers by up to 0.7 eV, and the standard errors leave that out.", "A stack has a gap if r²SCAN gives it over 0.3 eV at its one k-point. The others are averaged in, and the mean is unsound if they are the majority.", "By our own rule, a cell is partly crystallised if its cations' strongest Bragg peak is over half a perfect crystal's. Glassy ones have 0.15 to 0.4 of it, and some lie between.", "The hybrid's gaps of these glasses can miss those of real films by about 2 eV either way. Silica's is 9.9 eV against a measured 8.9 (Afanas'ev and Stesmans, 2000)."], "percent_of_stacks_with_a_gap": 100.0, "channel_gap_ev": 1.361, "values": {"electron_barrier_ev": 0.018, "hole_barrier_ev": 2.652, "insulator_gap_ev": 4.031, "density_g_cm3": 4.354, "optical_permittivity": 3.666}, "standard_errors_of_sampling": {"electron_barrier_ev": 0.087, "hole_barrier_ev": 0.097, "insulator_gap_ev": 0.041, "density_g_cm3": 0.089, "optical_permittivity": 0.069}, "standard_deviation_between_stacks_ev": 0.261, "with_the_glass_edges_from": {"r2scan": {"electron_barrier_ev": -0.572, "hole_barrier_ev": 1.593}, "hse06": {"electron_barrier_ev": -0.264, "hole_barrier_ev": 2.241}, "dielectric_dependent_pbe0_at_rest": {"electron_barrier_ev": 0.126, "hole_barrier_ev": 2.815}}, "partly_crystallised_but_counted_with_the_rest": {"stacks": "0 of 10", "cells_of_the_glass": "0 of 6"}, "definitions": "The barrier for holes is the channel's valence edge less the insulator's, and that for electrons is the insulator's conduction edge less the channel's. By our own rule, the glass's valence edge passes over one filled level for every 20 anions, which in oxides usually puts it 0.2 to 0.7 eV under the highest, and with nitrogen can put it further. Its conduction edge passes over up to as many empty levels that are spread over fewer than ten atoms.", "run_times": ["r²SCAN and HSE06 on the channel's crystal in our DFT code (8 atoms): 322 s on 16 vCPUs (Intel Xeon).", "melt, quench and vibrations of the glass with PET-MAD, 6 runs (129 atoms): 3,050 to 4,004 s each on 4 vCPUs (AMD EPYC).", "r²SCAN relaxation of the glass in our DFT code, 6 runs (129 atoms): 147 to 541 s each on 16 vCPUs (AMD EPYC, Intel Xeon).", "levels of the glass in our DFT code, once with HSE06 and twice with dielectric-dependent PBE0, 6 runs (129 atoms): 323 to 1,130 s each on 16 vCPUs (AMD EPYC, Intel Xeon).", "melt and quench of the insulator on the channel with PET-MAD, 10 runs (276 atoms): 1,274 to 2,020 s each on 16 vCPUs (AMD EPYC).", "r²SCAN relaxation of the stack in our DFT code, 10 runs (276 atoms): 225 to 588 s each on 16 vCPUs (AMD EPYC, Intel Xeon)."]}